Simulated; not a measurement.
{"formula": "La4N2Se3", "space_group": "C2/c", "property": "point defect", "of": {"defect": "Zr on La's site", "site": ["La", "8f", 0.1647, 0.422, 0.5741]}, "method": {"name": "HSE06 supercell at one k-point, with the atoms held where r²SCAN+rVV10 left them after a search in PBEsol, and corrected for its size", "program": "VASP 6.6.1, with our DFT code for the band gap and the permittivities, and pydefect 0.10.1 for the correction"}, "notes": ["Charges from +1 to −1 were calculated, in a supercell of 54 atoms whose images lie 10.3 Å apart. There, at one mean-value k-point, away from Γ, VASP relaxed eleven defect structures with PBEsol, and then, with r²SCAN+rVV10, the best at each charge that the defect held. A relaxation stops, often at its first step in the second functional, once it is predicted to gain under 4 meV more in the first or 8 meV in the second, and that gain is counted. One that runs out of steps may have up to 50 meV left. The size correction (after Kumagai and Oba) uses a static permittivity of 15 to 23 by axis. Of two sites it is on the one that is lowest at a charge of +1, by 0.52 eV in PBEsol. Its other charges were started only there, and on another site its levels may differ.", "VASP then ran HSE06 on four of the defect's structures and on the perfect cell, with the atoms held. Those are the states that were stable in r²SCAN or might become so, with any other spin that lay lowest in PBEsol but that neither of the two could hold, and the hybrid hasn't tested any other charge. The valence-band top is the perfect cell's highest level, moved by r²SCAN's step from its k-point to the true top, and the gap of 2.4 eV is HSE06's by our DFT code.", "Only the nearest neighbours are listed, so longer bonds may be left out.", "A shallow level's depth isn't the hybrid's own, since the model takes its mass and permittivity from the study in r²SCAN.", "The remaining notes are on the crystal's structure and ground state.", "The gap in r²SCAN+rVV10 is typically 20 to 30% too narrow, by our tests."], "caution": "Some of these results are doubtful; see the notes after them.", "values": {"host_band_gap_eV": 2.39, "stable_charges": [1, 0], "further_charges_may_be_stable": true, "transition_levels": [{"charges": "+1/0", "above_valence_band_eV": 2.35, "below_conduction_band_eV": 0.04, "kind": "shallow donor"}]}, "structure": {"cell": {"a": 13.347, "b": 10.342, "c": 6.57, "beta": 89.96}, "sites": [["La", "8f", 0.1255, 0.1816, 0.0295], ["La", "8f", 0.1647, 0.422, 0.5741], ["N", "8f", 0.2058, 0.3745, 0.9164], ["Se", "4e", 0, 0.4031, 0.25], ["Se", "8f", 0.1162, 0.1308, 0.5356]], "relaxed_in": "r²SCAN+rVV10", "starting_structure": "a calculated one from the Materials Project"}, "ground_state": {"method": "r²SCAN+rVV10", "program": "our DFT code", "energy_above_hull_meV_per_atom": 0, "magnetic_order": "none"}, "notes_on_the_results": {"notes": ["As the Fermi level rises through the gap, the defect's charge goes from +1 to 0. (+1/0) is shallow: no deeper state of its electron was found, and a hydrogen-like model with a calculated band mass of 0.98 free-electron masses binds it by roughly 0.037 eV. No negative state was found to be stable in the gap (but no starting structure put a second electron into the first one's distortion).", "Counting from the valence-band top, the study from r²SCAN+rVV10's energies, in the same gap, has (+1/0) at 2.22 eV. That study's energy at a charge of 0 isn't plain r²SCAN's, whose self-interaction tends to spread a carrier. The trapped electron's energy is taken from its orbital, as calculated in the same structure without that carrier. Not all of that study's levels are settled.", "At a charge of +1, it has 2 N at 2.03 to 2.09 Å and 4 Se at 2.86 to 2.97 Å, where La had 2 N at 2.37 to 2.41 Å and 4 Se at 3.06 to 3.09 Å.", "Where Zr has a partly filled d or f shell, its levels are less sure, since its structures and spins come from semilocal functionals, and a hybrid too can misplace such a shell. Much of the conduction-band bottom lies on La, whose 4f levels r²SCAN+rVV10 misplaces, so the defect's levels are less sure than usual. At a charge of −1 the extra electrons spread widely from each of the search's usual starting structures that settled in PBEsol, whose conduction band lies too low. So four distorted starting structures were relaxed again at a k-point where that band lies 0.14 eV higher. None gave a settled structure with those electrons localised in the gap. A DX centre isn't ruled out.", "Another form of this crystal is 2 meV per atom lower, so this one may be unstable to a distortion that this supercell can't hold."], "on_the_method": {"known_error": "Twenty donors' levels were 0.13 eV from measured ones on average, but the eight deeper than 0.1 eV were 0.3 off and the worst 1.2."}}, "run_times": {"this_property": ["Our DFT code, r²SCAN single point (18 atoms, 24 k-points): 17 s on 4 vCPUs (AMD EPYC).", "Our DFT code, r²SCAN single point (18 atoms, 90 k-points): 15 s on 16 vCPUs (AMD EPYC).", "Our DFT code, r²SCAN single point with band energies, 3 runs (18 atoms, 24 k-points): from 12 s (bands at 63 k-points) to 19 s (bands at 66 k-points) on 16 vCPUs, summing to 46 s.", "Our DFT code, r²SCAN single point with band energies (18 atoms, 24 k-points, bands at 15 k-points): 21 s on 4 vCPUs (AMD EPYC).", "Our DFT code, HSE06 single point with band energies (18 atoms, 36 k-points, bands at 5 k-points): 4.5 min on 32 vCPUs (AMD EPYC).", "Our DFT code, r²SCAN single point with band energies (18 atoms, 50 k-points, bands at 4 k-points): 31 s on 4 vCPUs (AMD EPYC).", "Our DFT code, r²SCAN DFPT Γ-point phonons, permittivity and Born charges with their ground state (18 atoms, 32 k-points, further k-points of its own for the field's response): 83 s on 16 vCPUs (AMD EPYC).", "pydefect, finite-size charge corrections, 19 runs: 2 to 3 s each on 4 vCPUs (AMD EPYC), summing to 45 s.", "Its runs, timed or not, include those on the perfect crystal, and the semilocal search for the defect's structures."]}}